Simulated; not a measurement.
{"formula": "C3H11NO7P2Zn", "space_group": "P-1", "property": "dielectric response", "method": {"name": "r²SCAN perturbation theory for the field, and r²SCAN+rVV10 finite displacements for the vibrations, at 0 K", "program": "dft"}, "notes": ["Any group that turns in the real crystal, and would add to the static permittivity, is held here in one orientation.", "The indices and the reflectance, at normal incidence, hold well below the gap and above the vibrations, and the polarisability is by Clausius and Mossotti's relation. A single permittivity is a mean over directions, and the single index and the reflectance follow from the mean electronic permittivity. The principal indices are listed lowest first, and the birefringence is their spread.", "Tensors have x along a and y in the plane of a and b, and a Born tensor is that of the atom at its site's listed position, with a row for each direction of the field. An element's sites are numbered in the structure's order.", "The listed frequencies are harmonic, at Γ and transverse, with each degenerate set given once. Stability away from Γ wasn't calculated.", "The remaining notes are on the crystal's structure and ground state.", "The gap in r²SCAN+rVV10 is typically 20 to 30% too narrow, by our tests."], "caution": "Some of these results are doubtful; see the notes after them.", "structure": {"cell": {"a": 7.507, "b": 7.834, "c": 8.453, "alpha": 89.98, "beta": 64.74, "gamma": 82.3}, "sites": [["N", "2i", 0.1002, 0.2541, 0.2802], ["H", "2i", -0.0011, 0.3447, 0.0952], ["H", "2i", 0.0132, 0.0544, 0.1741], ["H", "2i", 0.0765, 0.2957, 0.4065], ["H", "2i", 0.1125, -0.0109, 0.3265], ["H", "2i", 0.1328, 0.8929, 0.5965], ["H", "2i", 0.1762, 0.6129, 0.6835], ["H", "2i", 0.2552, 0.7265, -0.0101], ["H", "2i", 0.3005, 0.627, 0.3381], ["H", "2i", 0.3364, 0.1416, 0.0468], ["H", "2i", 0.361, 0.3505, 0.1063], ["H", "2i", 0.4566, 0.4735, 0.3471], ["Zn", "2i", 0.4182, 0.2301, 0.6373], ["C", "2i", 0.0205, 0.6125, 0.7751], ["C", "2i", 0.0169, 0.0882, 0.2974], ["C", "2i", 0.3172, 0.2269, 0.1569], ["P", "2i", 0.0318, 0.609, 0.221], ["P", "2i", 0.4858, 0.1386, 0.2512], ["O", "2i", 0.0664, 0.6517, 0.3787], ["O", "2i", 0.142, 0.2797, 0.7936], ["O", "2i", 0.2231, 0.6084, 0.0476], ["O", "2i", 0.3102, 0.8783, 0.9002], ["O", "2i", 0.4257, 0.9688, 0.3311], ["O", "2i", 0.4417, 0.5954, 0.318], ["O", "2i", 0.4536, 0.273, 0.3984]], "relaxed_in": "r²SCAN+rVV10", "starting_structure": "a measured one from the Crystallography Open Database"}, "values": {"static_permittivity": 5.35, "electronic_permittivity": 2.57, "ionic_permittivity": 2.78, "refractive_index": 1.6, "principal_refractive_indices": [1.577, 1.604, 1.628], "birefringence": 0.052, "reflectance_below_the_gap": 0.054, "electronic_polarisability_Å3_per_formula_unit": 18.2, "static_permittivity_tensor": [[4.59, 0.4, -0.56], [0.4, 4.97, -0.73], [-0.56, -0.73, 6.48]], "electronic_permittivity_tensor": [[2.58, -0.05, -0.02], [-0.05, 2.61, -0.05], [-0.02, -0.05, 2.53]], "born_charges_e": [{"site": "N", "mean": -0.56, "tensor": [[-0.43, 0.08, -0.08], [-0.09, -0.5, -0.12], [-0.04, -0.12, -0.74]]}, {"site": "H1", "mean": 0.14, "tensor": [[0.16, -0.03, 0.06], [0.04, -0.01, 0.02], [0.06, -0.09, 0.26]]}, {"site": "H2", "mean": 0.11, "tensor": [[0.16, -0.02, -0.05], [-0.05, 0.12, 0.03], [-0.02, 0.07, 0.04]]}, {"site": "H3", "mean": 0.58, "tensor": [[0.18, 0, 0.09], [0.02, 0.25, 0.24], [0.07, 0.24, 1.3]]}, {"site": "H4", "mean": 0.1, "tensor": [[0.13, 0.01, -0.02], [0.03, 0.04, 0.01], [-0.02, 0.02, 0.14]]}, {"site": "H5", "mean": 0.08, "tensor": [[0.06, 0.02, 0.07], [-0.01, 0.08, -0.06], [0.06, -0.07, 0.09]]}, {"site": "H6", "mean": 0.05, "tensor": [[0.03, 0.03, 0.06], [0.09, 0.03, 0.03], [0.07, 0.08, 0.08]]}, {"site": "H7", "mean": 1.04, "tensor": [[0.53, 0.74, -0.42], [0.34, 1.49, -0.75], [-0.33, -1.28, 1.1]]}, {"site": "H8", "mean": 0.71, "tensor": [[1.51, -0.28, -0.17], [-0.12, 0.3, 0.02], [0.04, 0, 0.32]]}, {"site": "H9", "mean": 0.1, "tensor": [[-0.01, 0.04, 0.05], [-0.01, 0.19, 0.01], [-0.05, 0.05, 0.11]]}, {"site": "H10", "mean": 0.11, "tensor": [[0.06, -0.06, 0.08], [0.03, 0.15, -0.02], [0.01, -0.02, 0.13]]}, {"site": "H11", "mean": 0.69, "tensor": [[0.28, 0.02, -0.02], [-0.11, 1.46, -0.21], [0, -0.07, 0.34]]}, {"site": "Zn", "mean": 2.15, "tensor": [[2.22, -0.12, -0.04], [-0.3, 2.13, 0.07], [0.06, -0.13, 2.09]]}, {"site": "C1", "mean": -0.1, "tensor": [[-0.1, -0.27, 0.08], [-0.37, -0.02, -0.16], [0.06, -0.09, -0.19]]}, {"site": "C2", "mean": 0.18, "tensor": [[0.11, 0.26, -0.02], [0.3, 0.34, 0.02], [-0.03, -0.01, 0.1]]}, {"site": "C3", "mean": -0.13, "tensor": [[0.04, 0.04, -0.42], [-0.04, -0.33, 0.17], [-0.24, 0.1, -0.1]]}, {"site": "P1", "mean": 3.01, "tensor": [[3.11, -0.43, 0.28], [-0.02, 2.67, -0.13], [-0.01, 0.14, 3.24]]}, {"site": "P2", "mean": 2.99, "tensor": [[2.6, -0.04, 0.06], [0.37, 3.13, -0.14], [-0.35, 0.3, 3.23]]}, {"site": "O1", "mean": -1.65, "tensor": [[-1.79, -0.04, -0.43], [-0.12, -1.12, -0.26], [-0.44, -0.26, -2.04]]}, {"site": "O2", "mean": -1.6, "tensor": [[-2.07, 0.73, 0.09], [0.65, -1.45, -0.08], [0.26, -0.11, -1.28]]}, {"site": "O3", "mean": -1.65, "tensor": [[-1.26, -0.38, 0.57], [-0.28, -1.57, 0.67], [0.59, 0.84, -2.11]]}, {"site": "O4", "mean": -1.65, "tensor": [[-1.53, -0.25, 0.6], [-0.2, -1.5, 0.33], [0.69, 0.37, -1.94]]}, {"site": "O5", "mean": -1.65, "tensor": [[-1.21, 0.21, -0.03], [0.09, -2.48, 0.6], [0.05, 0.49, -1.28]]}, {"site": "O6", "mean": -1.31, "tensor": [[-1.61, -0.05, 0.04], [-0.07, -1.54, 0.03], [-0.1, -0.03, -0.77]]}, {"site": "O7", "mean": -1.72, "tensor": [[-1.2, -0.19, -0.44], [-0.19, -1.85, -0.31], [-0.37, -0.41, -2.12]]}], "infrared_active_frequencies_cm-1": [60, 74, 94, 106, 121, 129, 143, 149, 176, 195, 205, 244, 269, 271, 285, 297, 308, 325, 373, 388, 422, 449, 460, 476, 503, 504, 540, 581, 596, 711, 756, 768, 825, 849, 865, 911, 927, 974, 984, 997, 1008, 1025, 1049, 1096, 1117, 1139, 1147, 1187, 1247, 1311, 1323, 1345, 1348, 1426, 1449, 1455, 1463, 1481, 1495, 1507, 1667, 2134, 2950, 3045, 3053, 3059, 3103, 3129, 3135, 3158, 3174, 3221], "permittivity_that_each_adds": [0.07, 0.08, 0.01, 0.09, 0.21, 0.1, 0.08, 0.25, 0.22, 0.41, 0.04, 0.03, 0.02, 0.03, 0.14, 0.05, 0.09, 0.01, 0.02, 0.01, 0.04, 0.03, 0.03, 0.06, 0.0, 0.03, 0.03, 0.06, 0.0, 0.01, 0.01, 0.01, 0.01, 0.0, 0.02, 0.0, 0.0, 0.02, 0.03, 0.01, 0.01, 0.0, 0.11, 0.07, 0.01, 0.03, 0.04, 0.0, 0.0, 0.0, 0.0, 0.0, 0.0, 0.0, 0.0, 0.0, 0.0, 0.0, 0.0, 0.0, 0.0, 0.09, 0.01, 0.0, 0.0, 0.0, 0.0, 0.02, 0.0, 0.0, 0.0, 0.02], "other_optical_frequencies_cm-1": [55, 59, 65, 75, 86, 99, 117, 126, 140, 149, 163, 172, 181, 224, 252, 255, 271, 275, 298, 300, 331, 369, 374, 426, 441, 473, 486, 493, 497, 557, 566, 598, 710, 759, 770, 832, 849, 876, 915, 933, 970, 989, 993, 1016, 1029, 1047, 1069, 1124, 1149, 1157, 1187, 1246, 1302, 1329, 1345, 1354, 1425, 1443, 1453, 1458, 1473, 1511, 1517, 1669, 2140, 2943, 3044, 3052, 3061, 3103, 3132, 3139, 3158, 3174, 3201], "highest_polar_longitudinal_frequency_cm-1": 3252}, "ground_state": {"method": "r²SCAN+rVV10", "program": "dft", "energy_above_hull_meV_per_atom": 112, "magnetic_order": "none"}, "notes_on_the_results": {"notes": ["Of the 2.78 that the ions add to the mean permittivity, 0.41 comes from the vibration at 195 cm⁻¹ (kinetic energy 53% O, 15% C and 14% P) and 0.25 from that at 149 cm⁻¹ (34% C, 32% O, 16% H and 10% Zn). The lowest vibration that adds 0.1 or more is at 121 cm⁻¹ (68% O and 13% C), and adds 0.21. The polar vibrations' mean frequency, weighted by what each adds and taken over inverse squares, is 179 cm⁻¹. That leaves out those under 74 cm⁻¹, which together add only 0.07.", "The lowest optical vibration's kinetic energy is 66% O and 19% Zn, and the highest one's 95% H.", "A proton lies in a short hydrogen bond, which harmonic vibrations describe poorly.", "The structure's symmetry forbids piezoelectricity."], "on_the_method": {"known_error": "In our tests against measurements, in r²SCAN, electronic permittivities of main-group and closed-shell compounds were typically 4% too high (65 crystals), and static ones under 20 were 4% off (85, mostly measured at room temperature), but no tested crystal was molecular or hydrogen-bonded."}}, "run_times": {"this_property": ["r²SCAN+rVV10 finite-difference Γ-point phonons with their ground state (50 atoms, 3×3×3 k-mesh): 25 min on 16 vCPUs (Intel Xeon).", "r²SCAN DFPT permittivity and Born charges with their ground state (50 atoms, 3×3×3 k-mesh, further k-points of its own for the field's response): 52 s on 16 vCPUs (Intel Xeon).", "Together these used 6.9 vCPU-hours."]}}